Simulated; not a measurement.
{"formula": "CaNi2Si2", "space_group": "I4/mmm", "property": "core-level shift in X-ray photoemission", "of": {"line": "Ca 2p", "reference": "calcium, in space group 225"}, "method": {"name": "r²SCAN without spin–orbit coupling, with a core electron lifted to the Fermi level on one atom in a supercell of 40 atoms, and the valence electrons relaxed (ΔSCF). Our own script subtracts the reference crystal's result", "program": "VASP 6.6.1", "known_error": "In our tests on 43 lines of metals it missed the measured shifts by 0.3 eV on average, and Pd's and Pt's in intermetallics were about 0.6 too high."}, "notes": ["A positive shift is a higher binding energy than the reference's. The initial-state part is from the level's depth in the ground state, and the screening part is positive where the hole is screened less well than in the reference. Satellites, vibrations and surfaces are left out.", "The level's depth is from the crystal's own cell, and the screening part from two runs of the supercell with the same settings, with the hole and without. There the hole's atom is a species of its own, and the others may have softer PAW files.", "The reference was calculated at its measured structure."], "values": {"binding_energy_from_the_fermi_level_eV": 344.7, "binding_energy_shift_eV": -1.5, "initial_state_part_eV": -2.12, "screening_part_eV": 0.62, "counted_from": "the Fermi level", "reference_counted_from": "the Fermi level"}, "structure": {"cell": {"a": 3.96, "c": 9.65}, "sites": [["Ca", "2a", 0, 0, 0], ["Ni", "4d", 0, 0.5, 0.25], ["Si", "4e", 0, 0, 0.369]], "relaxed_in": "r²SCAN", "starting_structure": "a calculated one from the Materials Project"}, "ground_state": {"method": "r²SCAN", "program": "our DFT code", "energy_above_hull_meV_per_atom": 0, "magnetic_order": "none"}, "run_times": {"this_property": ["VASP, r²SCAN ground state with its core levels, 2 runs: 11 s (1 atom, 17×17×17 k-mesh) and 68 s (5 atoms, 1,125 k-points) on 16 vCPUs.", "VASP, r²SCAN ΔSCF core-level binding energy from a ground state and a core-hole run, 2 runs: 4.5 min (40 atoms, 36 k-points) and 15 min (27 atoms, 3×3×3 k-mesh) on 16 vCPUs (AMD EPYC).", "Together these used 5.6 vCPU-hours.", "Its runs, timed or not, include those on its reference."]}}